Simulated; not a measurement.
{"formula": "La2Pd2GeBi", "space_group": "P-6m2", "property": "optical response and colour of a metal", "method": {"name": "r²SCAN", "program": "dft", "known_error": "In our tests on 21 metals, its reflectance near 633 nm missed the measured one by 4 percentage points in the median, but by 19 to 28 in copper, TiN and AuAl₂, and in an earlier test by 38 in VN."}, "notes": ["The spectrum is that of independent particles, without local fields or spin–orbit coupling. The free electrons' damping isn't calculated, but taken as 0.1 eV. The transitions between bands are smeared by 0.1 eV, and their lifetimes, which would smooth peaks and dips, are left out.", "A reflectance is a flat surface's at normal incidence, and the colour is that of its mirror reflection in daylight. They and ε are means over polarisations. The film is free-standing and has that mean ε, and the sunlight is AM1.5G. The sphere is far smaller than the wavelength, and a value for a range is a mean over photon energy. The dip is the lowest clear local minimum from 390 to 750 nm, and its place is only rough.", "r²SCAN misplaces the f levels of La, so the transitions from or to them are unreliable.", "The lowest plasmon is taken as the first energy at which ε₁ rises through zero with an ε₂ under 2, or under 5 if that zero is sharp. The strongest peak of energy loss can lie far higher. Over 8 eV ε₁ often grazes zero, so the plasmon can be many eV wide, and another zero could have counted. Its energy hasn't been tested against measurement."], "values": {"unscreened_plasma_energy_of_free_electrons_eV": 2.99, "least_unscreened_plasma_energy_over_polarisations_eV": 1.4, "polarisation_of_plasmon_and_onset": "across c", "lowest_plasmon_eV": 11.82, "interband_onset_eV": null, "reflectance_percent": {"450 nm": 39, "550 nm": 34, "633 nm": 43, "650 nm": 46}, "permittivity_at_633_nm": {"ε1": -0.67, "ε2": 9.6}, "dip_in_reflectance": {"wavelength_nm": 560, "reflectance_percent": 33}, "interband_ε2": {"0.5 eV": 30, "0.75 eV": 16, "1 eV": 24, "1.25 eV": 26, "1.5 eV": 27, "2 eV": 9.0, "3 eV": 11, "5 eV": 7.8}, "plasmonic_quality_−ε1/ε2_at_633_nm": 0.07, "colour_CIELAB": {"L*": 66, "a*": 6, "b*": -3, "C*": 7}, "sunlight_absorbed_by_an_opaque_piece_percent": 50, "daylight_through_a_10_nm_film_percent": 44, "width_of_hyperbolic_range_eV": 0.0, "absorption_of_a_small_sphere_in_water_um2_per_um3": {"400 to 700 nm": 18, "700 to 1350 nm": 5.8}, "mean_interband_ε2_from_800_to_2500_nm": 24}, "structure": {"cell": {"a": 4.541, "c": 8.47}, "sites": [["La", "2g", 0, 0, 0.2688], ["Pd", "1c", "1/3", "2/3", 0], ["Pd", "1f", "2/3", "1/3", 0.5], ["Ge", "1d", "1/3", "2/3", 0.5], ["Bi", "1e", "2/3", "1/3", 0]], "relaxed_in": "r²SCAN", "starting_structure": "a calculated one from the Open Quantum Materials Database"}, "ground_state": {"method": "r²SCAN", "program": "dft", "energy_above_hull_meV_per_atom": 81, "magnetic_order": "none"}, "notes_on_the_results": {"notes": ["The free electrons' plasma energy is 2.99 eV (3.5 across c and 1.4 along c). The plasmon is given for light polarised across c, where the crystal conducts best. That polarisation's ε₁ first rises through zero at 0.89 eV, but with an ε₂ of 17 that is too damped to count as a plasmon. The lowest zero that is sharp, or has little loss, is the plasmon at 11.82 eV.", "Up to 8 eV, the mean ε₂ of the transitions between bands has local peaks of 28 at 1.4 eV and 14 at 3.5 eV. For light polarised across c, the ε₂ of the transitions between bands is already over 1 at 0.3 eV, the lowest energy that is looked at, so no onset is given. A clear window, in which it stays under 1 just above the plasmon, is looked for only where the plasmon lies under 5 eV.", "At 633 nm, by axis, ε is −1.2 + 7.6i across c and 0.36 + 13i along c. Depending on the polarisation, it reflects 41% across c and 47% along c, a contrast of 5 points by the unrounded values.", "Between 0.5 and 5 eV, a small sphere of it in water absorbs with its most prominent peak at 1.96 eV, where its cross-section for each volume is 22 μm² per μm³ and ε is −1.2 + 7.6i for the polarisation that absorbs most. By 5 eV that cross-section has risen further, to 62. The sphere's plasmon needs ε₁ near −3.5 and a small ε₂.", "From 3.88 eV to 4.66 eV, ε₁ is negative for one polarisation and positive for another, and that is the widest of several such stretches. But to count as hyperbolic it has to be larger in size than ε₂ in both, and no such range is 0.05 eV wide. Within that stretch it comes nearest at 4.12 eV, where ε is 1.8 + 8.7i across c and −4.1 + 9.4i along c."]}, "run_times": {"this_property": ["r²SCAN single point with independent-particle optics (6 atoms, 500 k-points, 121 bands, k·p interpolation between the k-points): 82 s on 4 vCPUs (Intel Xeon)."]}}